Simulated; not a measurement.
{"formula": "LaAuOSe", "space_group": "P2_1", "property": "band gap", "method": {"name": "HSE06, without phonons or spin–orbit coupling, but for the values that name the coupling", "program": "dft", "known_error": "In our tests on 150 semiconductors to which it gave 1 to 4 eV, HSE06 missed the measured gap by 0.3 eV on average, and was up to about 1 eV too narrow in ionic ones."}, "notes": ["The change that spin–orbit coupling makes to the gap is from HSE06 made self-consistent with it.", "In our tests on 16 gaps under 4 eV, HSE06 with the coupling was 0.2 eV narrower than measured on average, and it can be 1 eV narrower in an ionic crystal.", "Coordinates of k are in the reciprocal axes of the conventional cell."], "caution": "The crystal's structure or ground state is in some doubt; see the notes after the results.", "values": {"band_gap_eV": 2.14, "gap_type": "direct", "valence_top_at": "zone-boundary point k = (0, 0, 0.5)", "conduction_bottom_at": "zone-boundary point k = (0, 0, 0.5)", "least_direct_gap_eV": 2.14, "band_gap_with_spin_orbit_eV": 2.07, "gap_type_with_spin_orbit": "indirect, but nearly direct", "least_direct_gap_with_spin_orbit_eV": 2.1}, "structure": {"cell": {"a": 5.847, "b": 5.878, "c": 10.209, "beta": 92.27}, "sites": [["La", "2a", 0.0077, -0.0013, 0.1185], ["La", "2a", 0.497, 0.0004, 0.8855], ["Au", "2a", 0.2092, 0.2091, 0.6435], ["Au", "2a", 0.3748, 0.5399, 0.484], ["O", "2a", 0.2487, 0.2478, -0.0022], ["O", "2a", 0.2462, 0.7508, -0.0017], ["Se", "2a", 0.0888, 0.4462, 0.308], ["Se", "2a", 0.4983, 0.5192, 0.7192]], "relaxed_in": "r²SCAN+rVV10", "starting_structure": "a calculated one from the Open Quantum Materials Database"}, "ground_state": {"method": "r²SCAN+rVV10", "program": "dft", "energy_above_hull_meV_per_atom": 92, "band_gap_eV": 1.59, "band_gap_with_spin_orbit_eV": 1.54, "magnetic_order": "none"}, "notes_on_the_results": {"notes": ["The remaining notes are on the crystal's structure and ground state.", "The crystal's relaxation moved far from the starting structure.", "Another structure of this formula, one from OQMD in space group Cmme, lies 89 meV per atom below the crystal."]}, "run_times": {"this_property": ["HSE06 single point with band energies, 2 runs (16 atoms, 36 k-points): 22 s (bands at 1 k-point) and 31 s (bands at 7 k-points) on 16 vCPUs (AMD EPYC).", "HSE06 single point with band energies (16 atoms, 12 k-points, bands at 3 k-points): 41 s on 16 vCPUs (Intel Xeon).", "HSE06+SOC single point with band energies (16 atoms, 12 k-points, bands at 3 k-points): 98 s on 32 vCPUs (Intel Xeon).", "Together these used 77 vCPU-minutes."]}}